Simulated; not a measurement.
{"formula": "CuMg2AlSe4", "space_group": "I-42m", "property": "point defect", "of": {"defect": "interstitial H"}, "method": {"name": "r²SCAN supercell at one k-point, searched from several starting structures in PBEsol, corrected for its size, and set against HSE06's band edges", "program": "VASP 6.6.1, with our DFT code for the band edges and the permittivity, and pydefect 0.10.1 for the correction", "known_error": "Hydrogen's levels were 0.07 eV from measured ones on average in eight semiconductors; formation energies were 0.5 eV off for Schottky and Frenkel pairs, nearly all in halides, and a like calculation of neutral oxygen vacancies was 0.8 eV off."}, "notes": ["Charges from +1 to −1 were calculated, in a supercell of 48 atoms whose images lie 10.8 Å apart. There, at one mean-value k-point, away from Γ, VASP relaxed eleven defect structures with PBEsol, and then, with r²SCAN, the best at each charge that the defect held. A relaxation stops, often at its first step in the second functional, once it is predicted to gain under 4 meV more in the first or 8 meV in the second, and that gain is counted. One that runs out of steps may have up to 50 meV left. The size correction (after Kumagai and Oba) uses a static permittivity of 7.5 to 7.7 by axis.", "H₂ is taken as no richer than at 1000 K and 1 bar, and all else is at 0 K.", "Only its likeliest places were calculated, so a lower one may have been missed. Only the nearest neighbours are listed, so longer bonds may be left out. HSE06 often makes so wide a gap too narrow, by a few tenths of an eV or, in the widest, by over 2 eV, so levels may lie further from one edge or both than is given, and one just inside the true gap may be missed. The edges' error also passes into the formation energies of charged states, and of those with a shallow or localised carrier.", "The remaining notes are on the crystal's structure and ground state.", "r²SCAN puts Cu's and Ag's filled d levels too high, so such a compound's gap is typically 0.6 to 1.1 eV too narrow, and can close."], "caution": "Some of these results are doubtful; see the notes after them.", "values": {"host_band_gap_eV": 2.72, "stable_charges": [1, -1], "transition_levels": [{"charges": "+1/-1", "above_valence_band_eV": 1.39, "below_conduction_band_eV": 1.33}], "formation_energy_with_fermi_level_at_valence_band_top_eV": {"+1": 0.53, "-1": 3.3}, "formation_energy_with_fermi_level_in_mid_gap_eV": 1.89, "growth_for_these_energies": {"favours_the_defect": "most", "chemical_potentials_from_elements_at_0_K_eV": {"H": -0.71}, "in_equilibrium_with": ["H₂ gas at 1000 K and 1 bar"]}}, "structure": {"cell": {"a": 5.767, "c": 11.493}, "sites": [["Cu", "2a", 0, 0, 0], ["Mg", "4d", 0, 0.5, 0.25], ["Al", "2b", 0, 0, 0.5], ["Se", "8i", 0.2457, 0.2457, 0.3844]], "relaxed_in": "r²SCAN", "starting_structure": "a calculated one from the Alexandria database"}, "ground_state": {"method": "r²SCAN", "program": "our DFT code", "energy_above_hull_meV_per_atom": 18, "magnetic_order": "none"}, "notes_on_the_results": {"notes": ["Aligned by the mean electrostatic potential, HSE06's valence-band top lies 0.74 eV below r²SCAN's, and its conduction-band bottom 0.04 eV above r²SCAN's, whose gap is 1.94 eV with the supercell's settings. Unless it is said below, a deep level stays put while those edges move, so its depth changes by that edge's shift.", "The level (+1/−1) takes more than one electron at once (negative U), and there the charge 0 lies 0.76 eV higher with its hole self-trapped (and its self-interaction taken out).", "At a charge of +1, it has 1 Se at 1.52 Å. At a charge of −1, it has 1 Al at 1.73 Å and 2 Mg at 2.12 Å.", "These further numbers aren't settled. The distortion that traps the hole costs 0.19 eV, so that its light would peak at 1.90 eV.", "With the Fermi level at the valence-band top, the formation energy is 2.67 eV at a charge of 0. By these runs that charge is never stable."]}, "run_times": {"this_property": ["Our DFT code, r²SCAN single point (8 atoms, 75 k-points): 10 s on 4 vCPUs (AMD EPYC).", "Our DFT code, HSE06 single point with band energies (8 atoms, 75 k-points, bands at 2 k-points): 40 s on 16 vCPUs (AMD EPYC).", "Our DFT code, r²SCAN single point with band energies (8 atoms, 5×5×5 k-mesh, bands at 4 k-points): 11 s on 4 vCPUs (AMD EPYC).", "Our DFT code, r²SCAN DFPT Γ-point phonons, permittivity and Born charges with their ground state (8 atoms, 75 k-points, further k-points of its own for the field's response): 34 s on 16 vCPUs (AMD EPYC).", "pydefect, finite-size charge corrections, 21 runs: 2 to 4 s each on 4 vCPUs (AMD EPYC), summing to 54 s.", "Its runs, timed or not, include those on the perfect crystal, and any on an element, but not those behind its hull of competing phases."]}}